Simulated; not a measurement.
{"material": "Ta₅Si₃ on InAs(001)", "family": "metallic compounds on III–V and II–VI semiconductors", "design": {"semiconductor": "InAs", "face": "(001)", "contact": "Ta5Si3"}, "name": "Ta₅Si₃ on InAs(001)", "semiconductor": "InAs", "semiconductor_face": "(001)", "contact": "Ta5Si3", "contact_structure": "relaxed from COD 1528331", "contact_space_group": "I4/mcm", "spin": "none, so any magnetic order is left out", "terminating_element": null, "segregated_element": null, "method": "Periodic cells of alternating semiconductor and contact, each with two interfaces and its own orientation of the contact, which takes the strain. The learned potential PET-MAD chose each cell's endings and arrangement. Our DFT code then relaxed all but the semiconductor's middle in r²SCAN (PAW, 480 eV). A barrier joins r²SCAN's Fermi level to the bulk's HSE06 band edges through the electrostatic potential in that middle, with spin–orbit coupling in the valence edge. It and the interface energy are means of the cell's two interfaces. The interface energy is against the bulk semiconductor and the strained contact, whose strain energy is the learned potential's, at the chemical potentials given, and against the pure element for any added atoms. A relaxation has settled once its forces are under 0.12 eV/Å and the next step promises under 0.03 eV, or once they are under 0.35 eV/Å and two steps have gained under 0.03 eV.", "check_against_measurements": {"summary": "This method failed its comparison with measurements on such contacts. Against 47 published barriers of cleanly laid contacts on III–V crystals, nearly all pure metals and two on an antimony-covered face, it was 0.30 eV off (root mean square), and 0.19 eV too low on average. The difference between two contacts on one crystal was 0.22 eV off, which is worse than the 0.17 eV of predicting none, though the difference between two semiconductors under one metal did beat that. These compounds, the ordered alloys and interface energies are unchecked. So these values are this method's, and aren't known to be a real contact's.", "properties": {}}, "notes": ["arsenic's chemical potential is against its layers as r²SCAN relaxed them, which lie much further apart than in grey arsenic", "every interface is clean and at 0 K; the search lets the outer 3 to 4 Å of each crystal mix, which for a reactive metal can take up most or all of the contact, as that may be only 11 Å thick", "the search is short and can miss the lowest arrangement, and the barriers have no image lowering or band bending", "the k-mesh is shifted to leave out the zone's centre, so states at a band's very edge aren't sampled; a negative barrier means that the Fermi level lies in the band, and its size is rough", "VASP supplied the band edges' small steps from the k-mesh to the true extrema, and the spin–orbit shift"], "caution": "Some of these results are doubtful; see the notes after them.", "electron_barrier_eV": -0.24, "hole_barrier_eV": 0.49, "hse06_band_gap_eV": 0.25, "interface_energy_J_per_m2": 0.89, "values_are": "means over the cells", "cells_without_a_result": 0, "barrier_standard_error_eV": 0.12, "barrier_standard_error_is": "from these cells' scatter", "chemical_potentials_against_the_elements_eV": {"In": -0.39, "As": -0.39, "Ta": -0.53, "Si": -0.89}, "cells": [{"contact_face": "(001)", "contact_strains_percent": [4.6, 4.6], "area_angstrom2": 93.3, "formula": "As47In41Si32Ta60", "electron_barrier_eV": -0.36, "hole_barrier_eV": 0.61, "interface_energy_J_per_m2": 0.97, "k_mesh": [4, 4, 1], "largest_force_eV_per_angstrom": 0.049, "relaxation_settled": true, "thickest_mixed_layer_angstrom": 0.0, "contact_atoms": 92, "contact_atoms_over_3.6_angstrom_from_the_semiconductors": 66, "structure_from_the_learned_potential": {"lattice_angstrom": [[4.319, 8.638, 0.0], [-8.638, 4.319, 0.0], [6.316, 2.062, 42.632]], "species": ["Si", "Ta", "Si", "Ta", "Ta", "Si", "Si", "Si", "Si", "Si", "Si", "Ta", "Ta", "Ta", "Ta", "Ta", "Ta", "Ta", "Ta", "Ta", "As", "As", "As", "As", "As", "As", "In", "In", "In", "In", "In", "As", "As", "As", "As", "As", "In", "In", "In", "In", "In", "As", "As", "As", "As", "As", "In", "In", "In", "In", "In", "As", "As", "As", "As", "As", "In", "In", "In", "In", "In", "As", "As", "As", "As", "As", "In", "In", "In", "In", "In", "As", "As", "As", "As", "As", "In", "In", "In", "In", "In", "As", "As", "As", "As", "As", "In", "In", "In", "In", "In", "As", "As", "As", "As", "As", "In", "In", "In", "In", "In", "As", "As", "As", "In", "As", "As", "As", "Ta", "Ta", "Ta", "Ta", "Ta", "Ta", "Ta", "Ta", "Si", "Si", "Ta", "Ta", "Ta", "Si", "Si", "Si", "Si", "Si", "Si", "Ta", "Ta", "Ta", "Ta", "Ta", "Ta", "Ta", "Ta", "Ta", "Si", "Si", "Si", "Si", "Ta", "Ta", "Ta", "Ta", "Ta", "Ta", "Ta", "Ta", "Ta", "Ta", "Si", "Si", "Ta", "Ta", "Si", "Si", "Si", "Si", "Si", "Si", "Ta", "Ta", "Ta", "Ta", "Ta", "Ta", "Ta", "Ta", "Si", "Si", "Si", "Si", "Ta", "Ta", "Ta", "Ta", "Ta", "Ta", "Ta", "Ta"], "cartesian_positions_angstrom": [[-0.848, 1.79, -16.283], [-0.315, 8.257, -16.252], [-0.337, 5.559, -16.238], [-6.776, 6.098, -16.226], [-4.641, 10.413, -16.222], [2.363, 8.233, -16.232], [-4.064, 6.056, -16.199], [-6.805, 3.423, -16.21], [-4.591, 2.334, -16.211], [-2.987, 8.274, -16.185], [1.842, 4.469, -16.174], [-2.45, 3.942, -16.16], [-4.986, 7.864, -14.562], [-2.105, 10.081, -14.567], [-4.316, 12.925, -14.564], [-2.796, 1.433, -14.552], [1.398, 6.532, -14.52], [-0.05, 3.489, -14.514], [-4.94, 4.341, -14.473], [-1.981, 6.46, -14.455], [-6.867, 6.05, -13.53], [-0.303, 8.427, -13.518], [-4.635, 10.363, -13.471], [-0.151, 5.304, -12.702], [-3.974, 6.291, -12.699], [-0.977, 1.519, -12.671], [-3.048, 3.321, -12.302], [-1.934, 11.112, -11.871], [2.015, 6.615, -11.459], [-1.933, 6.599, -10.986], [-6.16, 6.511, -10.969], [2.112, 8.865, -10.121], [-2.048, 8.977, -9.984], [-2.213, 4.242, -9.897], [-6.51, 4.196, -9.863], [-6.395, 8.803, -9.853], [4.139, 8.592, -8.469], [0.099, 8.627, -8.425], [0.026, 4.242, -8.379], [-4.175, 8.702, -8.372], [-4.332, 4.271, -8.316], [0.01, 10.747, -6.845], [-4.312, 6.497, -6.903], [-4.316, 10.83, -6.861], [0.001, 2.089, -6.896], [-0.017, 6.453, -6.913], [2.16, 6.478, -5.344], [-2.16, 2.16, -5.344], [-2.16, 6.478, -5.344], [-2.16, 10.797, -5.344], [-6.478, 6.478, -5.344], [2.16, 8.638, -3.818], [-2.16, 4.319, -3.818], [-2.16, 8.638, -3.818], [-6.478, 4.319, -3.818], [2.16, 4.319, -3.818], [-4.319, 8.638, -2.29], [0.0, 0.0, -2.29], [0.0, 4.319, -2.29], [0.0, 8.638, -2.29], [-4.319, 4.319, -2.29], [-4.319, 10.797, -0.764], [0.0, 2.16, -0.764], [0.0, 6.478, -0.764], [-4.319, 2.16, -0.764], [-4.319, 6.478, -0.764], [-2.16, 6.478, 0.764], [-2.16, 10.797, 0.764], [-6.478, 6.478, 0.764], [2.16, 6.478, 0.764], [-2.16, 2.16, 0.764], [-2.16, 8.638, 2.29], [-6.478, 4.319, 2.29], [2.16, 4.319, 2.29], [2.16, 8.638, 2.29], [-2.16, 4.319, 2.29], [0.0, 4.319, 3.818], [0.0, 8.638, 3.818], [-4.319, 4.319, 3.818], [-4.319, 8.638, 3.818], [4.319, 8.638, 3.818], [0.0, 6.478, 5.344], [-4.319, 2.16, 5.344], [-4.319, 6.478, 5.344], [-4.319, 10.797, 5.344], [0.0, 2.16, 5.344], [-6.497, 6.535, 6.836], [2.139, 6.462, 6.817], [-2.12, 2.224, 6.903], [-2.149, 6.375, 6.885], [-2.161, 10.824, 6.794], [-6.57, 4.339, 8.332], [-2.146, 8.657, 8.32], [2.268, 8.583, 8.37], [2.07, 4.36, 8.437], [-1.907, 4.312, 8.58], [-4.307, 4.354, 9.636], [0.07, 8.938, 9.713], [-4.322, 8.742, 9.781], [-4.266, 12.544, 10.038], [0.331, 4.471, 10.483], [-3.988, 6.54, 11.279], [-0.756, 10.952, 11.33], [-1.148, 1.653, 11.349], [-6.844, 6.029, 11.797], [-4.803, 10.333, 12.072], [-0.469, 7.883, 12.133], [-2.488, 3.968, 12.264], [1.258, 10.058, 13.136], [4.205, 8.533, 13.124], [-0.083, 3.476, 13.203], [-4.979, 4.207, 13.194], [1.341, 6.238, 13.207], [-2.212, 9.905, 13.217], [-2.291, 6.364, 13.285], [-5.117, 7.856, 13.289], [2.22, 8.126, 14.793], [-2.626, 11.96, 14.806], [-6.934, 5.997, 14.847], [-0.449, 8.168, 14.883], [-4.769, 10.319, 14.888], [-0.984, 1.694, 14.892], [-0.478, 5.467, 14.936], [-3.143, 8.186, 14.935], [1.726, 4.356, 14.939], [-0.446, 10.847, 14.931], [-4.266, 5.989, 14.954], [-2.624, 3.83, 14.956], [4.218, 8.503, 16.565], [-2.272, 6.371, 16.632], [-2.265, 9.99, 16.61], [-0.098, 3.476, 16.616], [-5.13, 7.797, 16.64], [1.352, 9.929, 16.595], [1.342, 6.374, 16.597], [-5.174, 4.191, 16.608], [-6.956, 5.993, 17.771], [-0.466, 8.161, 17.774], [-4.787, 10.328, 17.773], [-2.63, 3.834, 17.788], [-0.828, 2.022, 18.932], [-2.994, 8.51, 18.93], [2.035, 4.207, 18.932], [-0.116, 10.676, 18.928], [-2.975, 12.114, 18.922], [-0.808, 5.636, 18.937], [-4.427, 5.651, 18.933], [2.064, 7.815, 18.926], [-6.946, 5.997, 20.656], [-0.468, 8.159, 20.655], [3.884, 8.68, 20.655], [-2.595, 6.523, 20.655], [-4.786, 10.318, 20.656], [-2.629, 3.838, 20.655], [-4.822, 7.636, 20.655], [1.658, 9.793, 20.659], [0.053, 3.801, 20.659], [-2.104, 10.285, 20.654], [-5.312, 3.867, 20.657], [1.17, 6.035, 20.656], [2.04, 4.212, 22.38], [-0.117, 10.682, 22.386], [-4.415, 5.648, 22.381], [2.062, 7.808, 22.386], [-2.981, 12.109, 22.382], [-0.813, 5.633, 22.381], [-0.835, 2.027, 22.385], [-2.993, 8.51, 22.378], [-4.789, 10.318, 23.541], [-2.625, 3.83, 23.542], [-6.949, 6.001, 23.533], [-0.464, 8.16, 23.538], [1.331, 6.361, 24.708], [-5.145, 4.175, 24.699], [4.199, 8.52, 24.706], [-2.274, 6.354, 24.691], [-5.147, 7.798, 24.689], [1.34, 9.953, 24.725], [-2.258, 9.97, 24.698], [-0.101, 3.497, 24.704]]}, "structure_relaxed_in_r2scan": {"lattice_angstrom": [[4.319, 8.638, 0.0], [-8.638, 4.319, 0.0], [6.282, 2.01, 42.631]], "species": ["Si", "Ta", "Si", "Ta", "Ta", "Si", "Si", "Si", "Si", "Si", "Si", "Ta", "Ta", "Ta", "Ta", "Ta", "Ta", "Ta", "Ta", "Ta", "As", "As", "As", "As", "As", "As", "In", "In", "In", "In", "In", "As", "As", "As", "As", "As", "In", "In", "In", "In", "In", "As", "As", "As", "As", "As", "In", "In", "In", "In", "In", "As", "As", "As", "As", "As", "In", "In", "In", "In", "In", "As", "As", "As", "As", "As", "In", "In", "In", "In", "In", "As", "As", "As", "As", "As", "In", "In", "In", "In", "In", "As", "As", "As", "As", "As", "In", "In", "In", "In", "In", "As", "As", "As", "As", "As", "In", "In", "In", "In", "In", "As", "As", "As", "In", "As", "As", "As", "Ta", "Ta", "Ta", "Ta", "Ta", "Ta", "Ta", "Ta", "Si", "Si", "Ta", "Ta", "Ta", "Si", "Si", "Si", "Si", "Si", "Si", "Ta", "Ta", "Ta", "Ta", "Ta", "Ta", "Ta", "Ta", "Ta", "Si", "Si", "Si", "Si", "Ta", "Ta", "Ta", "Ta", "Ta", "Ta", "Ta", "Ta", "Ta", "Ta", "Si", "Si", "Ta", "Ta", "Si", "Si", "Si", "Si", "Si", "Si", "Ta", "Ta", "Ta", "Ta", "Ta", "Ta", "Ta", "Ta", "Si", "Si", "Si", "Si", "Ta", "Ta", "Ta", "Ta", "Ta", "Ta", "Ta", "Ta"], "cartesian_positions_angstrom": [[-0.818, 1.834, -16.27], [-0.288, 8.311, -16.217], [-0.319, 5.6, -16.213], [-6.75, 6.143, -16.224], [-4.608, 10.461, -16.224], [2.381, 8.263, -16.207], [-4.023, 6.101, -16.173], [-6.778, 3.482, -16.191], [-4.558, 2.389, -16.169], [-2.953, 8.324, -16.156], [1.874, 4.507, -16.149], [-2.432, 3.98, -16.159], [-4.951, 7.915, -14.562], [-2.086, 10.137, -14.576], [-4.297, 12.961, -14.572], [-2.768, 1.452, -14.568], [1.444, 6.525, -14.514], [-0.035, 3.543, -14.521], [-4.912, 4.405, -14.476], [-1.952, 6.51, -14.443], [-6.868, 6.097, -13.535], [-0.289, 8.487, -13.461], [-4.613, 10.402, -13.461], [-0.125, 5.312, -12.683], [-3.968, 6.376, -12.693], [-0.971, 1.555, -12.655], [-3.041, 3.403, -12.417], [-1.946, 11.012, -11.85], [1.996, 6.722, -11.506], [-1.897, 6.585, -10.988], [-6.189, 6.49, -10.977], [2.086, 8.921, -10.08], [-2.075, 8.933, -9.92], [-2.22, 4.194, -9.946], [-6.528, 4.166, -9.864], [-6.417, 8.828, -9.908], [4.134, 8.583, -8.468], [0.086, 8.608, -8.394], [0.021, 4.232, -8.422], [-4.235, 8.671, -8.378], [-4.33, 4.259, -8.355], [0.006, 10.753, -6.834], [-4.318, 6.472, -6.892], [-4.321, 10.811, -6.854], [0.001, 2.09, -6.889], [-0.017, 6.424, -6.894], [2.16, 6.478, -5.344], [-2.16, 2.16, -5.344], [-2.16, 6.478, -5.344], [-2.16, 10.797, -5.344], [-6.478, 6.478, -5.344], [2.16, 8.638, -3.818], [-2.16, 4.319, -3.818], [-2.16, 8.638, -3.818], [-6.478, 4.319, -3.818], [2.16, 4.319, -3.818], [-4.319, 8.638, -2.29], [0.0, 0.0, -2.29], [0.0, 4.319, -2.29], [0.0, 8.638, -2.29], [-4.319, 4.319, -2.29], [-4.319, 10.797, -0.764], [0.0, 2.16, -0.764], [0.0, 6.478, -0.764], [-4.319, 2.16, -0.764], [-4.319, 6.478, -0.764], [-2.16, 6.478, 0.764], [-2.16, 10.797, 0.764], [-6.478, 6.478, 0.764], [2.16, 6.478, 0.764], [-2.16, 2.16, 0.764], [-2.16, 8.638, 2.29], [-6.478, 4.319, 2.29], [2.16, 4.319, 2.29], [2.16, 8.638, 2.29], [-2.16, 4.319, 2.29], [0.0, 4.319, 3.818], [0.0, 8.638, 3.818], [-4.319, 4.319, 3.818], [-4.319, 8.638, 3.818], [4.319, 8.638, 3.818], [0.0, 6.478, 5.344], [-4.319, 2.16, 5.344], [-4.319, 6.478, 5.344], [-4.319, 10.797, 5.344], [0.0, 2.16, 5.344], [-6.493, 6.528, 6.861], [2.121, 6.472, 6.856], [-2.136, 2.228, 6.929], [-2.148, 6.328, 6.894], [-2.14, 10.859, 6.821], [-6.514, 4.376, 8.366], [-2.108, 8.626, 8.237], [2.278, 8.615, 8.382], [2.086, 4.342, 8.437], [-1.95, 4.302, 8.623], [-4.326, 4.504, 9.811], [0.048, 8.922, 9.684], [-4.264, 9.183, 9.642], [-4.214, 12.2, 9.948], [0.341, 4.369, 10.483], [-3.957, 6.805, 11.218], [-0.847, 10.912, 11.329], [-1.152, 1.423, 11.311], [-6.796, 6.012, 11.816], [-4.821, 10.341, 12.256], [-0.41, 7.87, 12.134], [-2.489, 3.969, 12.251], [1.261, 10.036, 13.121], [4.214, 8.51, 13.181], [-0.075, 3.419, 13.182], [-5.0, 4.148, 13.175], [1.36, 6.261, 13.284], [-2.252, 9.922, 13.272], [-2.323, 6.399, 13.262], [-5.11, 7.884, 13.335], [2.202, 8.129, 14.827], [-2.636, 11.966, 14.84], [-6.934, 5.99, 14.9], [-0.457, 8.154, 14.903], [-4.8, 10.311, 15.009], [-0.985, 1.689, 14.889], [-0.501, 5.452, 14.903], [-3.137, 8.184, 14.966], [1.7, 4.321, 14.935], [-0.438, 10.833, 14.932], [-4.279, 5.962, 14.926], [-2.614, 3.829, 14.953], [4.199, 8.508, 16.598], [-2.283, 6.342, 16.628], [-2.254, 9.998, 16.648], [-0.118, 3.464, 16.617], [-5.131, 7.771, 16.654], [1.348, 9.937, 16.606], [1.324, 6.33, 16.627], [-5.171, 4.185, 16.611], [-6.962, 5.988, 17.788], [-0.468, 8.146, 17.786], [-4.795, 10.312, 17.804], [-2.635, 3.825, 17.794], [-0.84, 2.018, 18.965], [-2.991, 8.492, 18.966], [2.032, 4.194, 18.97], [-0.128, 10.666, 18.96], [-2.975, 12.101, 18.949], [-0.821, 5.622, 18.972], [-4.431, 5.641, 18.963], [2.045, 7.809, 18.961], [-6.953, 5.99, 20.674], [-0.474, 8.148, 20.669], [3.885, 8.668, 20.668], [-2.591, 6.505, 20.672], [-4.792, 10.309, 20.672], [-2.631, 3.829, 20.672], [-4.829, 7.628, 20.673], [1.643, 9.792, 20.677], [0.044, 3.787, 20.673], [-2.112, 10.271, 20.673], [-5.311, 3.87, 20.669], [1.17, 6.032, 20.673], [2.036, 4.193, 22.374], [-0.129, 10.685, 22.393], [-4.418, 5.638, 22.385], [2.051, 7.808, 22.385], [-2.984, 12.112, 22.381], [-0.815, 5.618, 22.384], [-0.839, 2.022, 22.388], [-2.995, 8.495, 22.376], [-4.797, 10.313, 23.549], [-2.627, 3.816, 23.56], [-6.96, 5.996, 23.555], [-0.472, 8.147, 23.549], [1.324, 6.362, 24.736], [-5.16, 4.161, 24.711], [4.201, 8.524, 24.735], [-2.298, 6.336, 24.702], [-5.174, 7.781, 24.718], [1.335, 9.937, 24.736], [-2.256, 9.964, 24.713], [-0.106, 3.517, 24.717]]}}, {"contact_face": "(100)", "contact_strains_percent": [3.0, -6.4], "area_angstrom2": 74.6, "formula": "As33In28Si18Ta38", "electron_barrier_eV": -0.12, "hole_barrier_eV": 0.37, "interface_energy_J_per_m2": 0.81, "k_mesh": [4, 2, 1], "largest_force_eV_per_angstrom": 0.071, "relaxation_settled": true, "thickest_mixed_layer_angstrom": 0.0, "contact_atoms": 56, "contact_atoms_over_3.6_angstrom_from_the_semiconductors": 32, "structure_from_the_learned_potential": {"lattice_angstrom": [[4.319, 4.319, 0.0], [-8.638, 8.638, 0.0], [0.278, 0.728, 34.371]], "species": ["Si", "Si", "Si", "Si", "Ta", "Ta", "Si", "Si", "Ta", "Ta", "Ta", "Ta", "Ta", "Ta", "Ta", "Ta", "As", "As", "As", "As", "In", "In", "In", "In", "As", "As", "As", "As", "In", "In", "In", "In", "As", "As", "As", "As", "In", "In", "In", "In", "As", "As", "As", "As", "In", "In", "In", "In", "As", "As", "As", "As", "In", "In", "In", "In", "As", "As", "As", "As", "In", "In", "In", "In", "As", "As", "As", "As", "In", "In", "In", "In", "As", "As", "As", "As", "As", "Ta", "Ta", "Ta", "Ta", "Ta", "Ta", "Ta", "Ta", "Si", "Si", "Ta", "Ta", "Si", "Si", "Si", "Si", "Ta", "Ta", "Ta", "Ta", "Ta", "Ta", "Ta", "Ta", "Si", "Si", "Si", "Ta", "Ta", "Si", "Si", "Si", "Ta", "Ta", "Ta", "Ta", "Ta", "Ta", "Ta", "Ta"], "cartesian_positions_angstrom": [[-3.772, 4.869, -13.835], [3.768, 3.773, -13.848], [0.001, 4.317, -12.977], [-4.324, 8.64, -12.955], [-2.151, 6.48, -12.939], [2.146, 2.163, -12.947], [-0.525, 8.114, -12.038], [0.52, 0.528, -12.044], [-4.871, 6.335, -11.963], [-3.771, 10.946, -11.969], [2.309, 4.879, -11.963], [-2.311, 3.759, -11.959], [-0.164, 5.9, -10.868], [0.16, 2.741, -10.868], [-2.705, 8.459, -10.839], [-5.944, 8.822, -10.84], [-2.778, 5.851, -10.302], [2.774, 2.788, -10.307], [-2.167, 10.799, -9.896], [2.159, 6.477, -9.87], [-0.609, 8.604, -8.586], [-8.033, 8.666, -8.58], [-4.341, 8.631, -8.342], [-0.004, 4.318, -8.364], [0.03, 2.122, -6.897], [-0.028, 6.511, -6.896], [-4.337, 6.375, -6.892], [-4.301, 10.892, -6.891], [-6.478, 6.478, -5.344], [2.16, 2.16, -5.344], [-2.16, 2.16, -5.344], [-2.16, 6.478, -5.344], [-6.478, 8.638, -3.818], [2.16, 4.319, -3.818], [-2.16, 4.319, -3.818], [-2.16, 8.638, -3.818], [-4.319, 4.319, -2.29], [-4.319, 8.638, -2.29], [4.319, 4.319, -2.29], [0.0, 4.319, -2.29], [-4.319, 6.478, -0.764], [-4.319, 10.797, -0.764], [0.0, 2.16, -0.764], [0.0, 6.478, -0.764], [-2.16, 2.16, 0.764], [-2.16, 6.478, 0.764], [-6.478, 6.478, 0.764], [2.16, 2.16, 0.764], [-2.16, 4.319, 2.29], [-2.16, 8.638, 2.29], [-6.478, 8.638, 2.29], [2.16, 4.319, 2.29], [4.319, 4.319, 3.818], [0.0, 4.319, 3.818], [0.0, 8.638, 3.818], [-4.319, 8.638, 3.818], [0.0, 2.16, 5.344], [0.0, 6.478, 5.344], [-4.319, 6.478, 5.344], [-4.319, 10.797, 5.344], [-6.47, 6.594, 6.871], [2.134, 2.147, 6.906], [2.175, 6.352, 6.84], [-2.163, 6.431, 6.849], [-2.074, 4.2, 8.279], [-2.326, 8.684, 8.305], [2.126, 4.284, 8.518], [-6.51, 8.692, 8.552], [-4.397, 4.54, 9.566], [-4.37, 12.518, 10.119], [-0.071, 4.584, 10.078], [-4.313, 9.155, 10.105], [-2.957, 6.285, 10.838], [-1.91, 2.862, 11.716], [-6.135, 7.148, 11.766], [1.794, 2.261, 12.158], [-1.12, 7.952, 12.233], [-4.214, 10.939, 12.624], [-1.34, 5.269, 12.681], [1.817, 4.878, 12.689], [-3.822, 7.771, 12.758], [-6.382, 8.824, 13.782], [-0.277, 2.717, 13.79], [0.872, 7.347, 13.858], [-1.746, 9.937, 13.878], [4.048, 4.501, 13.848], [-3.513, 5.572, 13.94], [2.434, 2.891, 14.784], [-1.865, 7.199, 14.819], [0.267, 5.029, 14.816], [-4.085, 9.394, 14.825], [0.81, 1.271, 15.674], [-0.266, 8.823, 15.731], [2.578, 5.62, 15.909], [-3.468, 11.678, 15.915], [-2.023, 4.479, 15.942], [-4.606, 7.07, 15.944], [-5.634, 9.519, 17.018], [0.424, 3.463, 17.018], [-2.475, 9.228, 17.033], [0.134, 6.618, 17.028], [-2.426, 6.666, 17.258], [2.979, 3.434, 17.231], [-6.208, 7.216, 18.117], [-4.04, 5.052, 18.128], [0.275, 0.728, 18.105], [-1.88, 2.885, 18.114], [-1.338, 7.757, 18.996], [1.888, 2.342, 18.983], [-3.899, 7.796, 19.214], [-1.301, 5.193, 19.211], [-4.191, 10.942, 19.205], [1.854, 4.9, 19.201], [0.852, 7.353, 20.309], [-1.738, 9.948, 20.314], [-0.299, 2.74, 20.302], [-6.352, 8.794, 20.309]]}, "structure_relaxed_in_r2scan": {"lattice_angstrom": [[4.319, 4.319, 0.0], [-8.638, 8.638, 0.0], [0.268, 0.738, 34.461]], "species": ["Si", "Si", "Si", "Si", "Ta", "Ta", "Si", "Si", "Ta", "Ta", "Ta", "Ta", "Ta", "Ta", "Ta", "Ta", "As", "As", "As", "As", "In", "In", "In", "In", "As", "As", "As", "As", "In", "In", "In", "In", "As", "As", "As", "As", "In", "In", "In", "In", "As", "As", "As", "As", "In", "In", "In", "In", "As", "As", "As", "As", "In", "In", "In", "In", "As", "As", "As", "As", "In", "In", "In", "In", "As", "As", "As", "As", "In", "In", "In", "In", "As", "As", "As", "As", "As", "Ta", "Ta", "Ta", "Ta", "Ta", "Ta", "Ta", "Ta", "Si", "Si", "Ta", "Ta", "Si", "Si", "Si", "Si", "Ta", "Ta", "Ta", "Ta", "Ta", "Ta", "Ta", "Ta", "Si", "Si", "Si", "Ta", "Ta", "Si", "Si", "Si", "Ta", "Ta", "Ta", "Ta", "Ta", "Ta", "Ta", "Ta"], "cartesian_positions_angstrom": [[-3.782, 4.861, -13.882], [3.78, 3.775, -13.888], [0.003, 4.315, -13.076], [-4.324, 8.643, -13.002], [-2.152, 6.484, -12.992], [2.151, 2.157, -12.995], [-0.516, 8.1, -11.999], [0.512, 0.544, -12.006], [-4.874, 6.33, -12.002], [-3.77, 10.953, -12.002], [2.297, 4.902, -12.049], [-2.297, 3.736, -12.052], [-0.157, 5.834, -10.93], [0.155, 2.806, -10.923], [-2.739, 8.458, -10.87], [-5.903, 8.827, -10.871], [-2.764, 5.83, -10.36], [2.761, 2.815, -10.359], [-2.162, 10.801, -9.953], [2.156, 6.48, -9.909], [-0.608, 8.517, -8.603], [-8.031, 8.749, -8.595], [-4.314, 8.633, -8.318], [-0.0, 4.322, -8.362], [0.024, 2.136, -6.869], [-0.026, 6.502, -6.866], [-4.335, 6.358, -6.91], [-4.303, 10.912, -6.908], [-6.478, 6.478, -5.344], [2.16, 2.16, -5.344], [-2.16, 2.16, -5.344], [-2.16, 6.478, -5.344], [-6.478, 8.638, -3.818], [2.16, 4.319, -3.818], [-2.16, 4.319, -3.818], [-2.16, 8.638, -3.818], [-4.319, 4.319, -2.29], [-4.319, 8.638, -2.29], [4.319, 4.319, -2.29], [0.0, 4.319, -2.29], [-4.319, 6.478, -0.764], [-4.319, 10.797, -0.764], [0.0, 2.16, -0.764], [0.0, 6.478, -0.764], [-2.16, 2.16, 0.764], [-2.16, 6.478, 0.764], [-6.478, 6.478, 0.764], [2.16, 2.16, 0.764], [-2.16, 4.319, 2.29], [-2.16, 8.638, 2.29], [-6.478, 8.638, 2.29], [2.16, 4.319, 2.29], [4.319, 4.319, 3.818], [0.0, 4.319, 3.818], [0.0, 8.638, 3.818], [-4.319, 8.638, 3.818], [0.0, 2.16, 5.344], [0.0, 6.478, 5.344], [-4.319, 6.478, 5.344], [-4.319, 10.797, 5.344], [-6.464, 6.577, 6.891], [2.134, 2.136, 6.898], [2.181, 6.364, 6.841], [-2.162, 6.431, 6.849], [-2.038, 4.212, 8.295], [-2.304, 8.668, 8.33], [2.153, 4.28, 8.473], [-6.533, 8.695, 8.55], [-4.361, 4.509, 9.608], [-4.403, 12.598, 10.178], [0.012, 4.589, 10.08], [-4.342, 9.145, 10.1], [-2.934, 6.317, 10.836], [-1.878, 2.843, 11.725], [-6.14, 7.182, 11.784], [1.773, 2.263, 12.194], [-1.108, 7.971, 12.264], [-4.216, 10.93, 12.636], [-1.313, 5.262, 12.677], [1.793, 4.879, 12.715], [-3.802, 7.81, 12.773], [-6.375, 8.816, 13.832], [-0.303, 2.732, 13.86], [0.908, 7.331, 13.882], [-1.766, 9.987, 13.902], [4.048, 4.51, 13.808], [-3.533, 5.557, 13.857], [2.429, 2.895, 14.811], [-1.879, 7.2, 14.828], [0.252, 5.038, 14.853], [-4.085, 9.397, 14.856], [0.797, 1.268, 15.7], [-0.278, 8.827, 15.735], [2.569, 5.638, 15.942], [-3.469, 11.683, 15.945], [-2.039, 4.467, 15.96], [-4.623, 7.066, 15.974], [-5.63, 9.524, 17.055], [0.419, 3.476, 17.058], [-2.499, 9.231, 17.066], [0.125, 6.606, 17.054], [-2.431, 6.669, 17.263], [2.975, 3.441, 17.248], [-6.21, 7.217, 18.146], [-4.055, 5.066, 18.15], [0.269, 0.732, 18.138], [-1.891, 2.895, 18.14], [-1.346, 7.774, 19.038], [1.882, 2.341, 19.034], [-3.904, 7.814, 19.243], [-1.31, 5.209, 19.222], [-4.2, 10.937, 19.234], [1.841, 4.904, 19.218], [0.854, 7.364, 20.329], [-1.747, 9.972, 20.364], [-0.315, 2.746, 20.328], [-6.359, 8.782, 20.356]]}}], "notes_on_the_results": {"notes": ["in cells 1 and 2 the two interfaces together are rich in the semiconductor's anions, as the search could choose among a face's endings and add atoms; a real contact with fewer to draw on could have another barrier", "the chemical potentials given are in the middle of the range that the two crystals allow; the search could add or remove atoms at those, as if from a reservoir, and the interface energy includes what that gained; had the two crystals been their only source, with pure elements left over, the same cells would give about 1.5 J/m², or less if those elements reacted in turn", "at electron barriers under 0.11 eV the Fermi level is inside r²SCAN's own conduction band, whose electrons may hold the barrier up"]}, "run_times": ["structure search with the learned potential PET-MAD, 3 runs (72 to 180 atoms): 432 to 677 s each on 16 vCPUs (AMD EPYC, Intel Xeon).", "r²SCAN relaxation in our DFT code, 2 runs (117 to 180 atoms): 141 to 533 s each on 16 vCPUs (AMD EPYC).", "r²SCAN single point in our DFT code (180 atoms): 830 s on 60 vCPUs (AMD EPYC).", "r²SCAN single point in our DFT code (117 atoms): 78 s on 16 vCPUs (AMD EPYC)."]}